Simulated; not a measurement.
{"formula": "LaMgPd2Ga2", "space_group": "P-3m1", "property": "plasma frequency and Fermi velocity", "method": {"name": "r²SCAN", "program": "The DFT code and BoltzTraP2 26.3.1", "known_error": "In our tests on 28 metals, its plasma frequencies missed the measured ones by 13% in the median and were mostly too high, most of all in the magnets Fe and FeSn, at 1.7 and 2.6 times the measured."}, "notes": ["BoltzTraP2 interpolated the bands from 211 irreducible k-points. The sums over the Fermi surface are at 300 K, without spin–orbit coupling. The plasma frequency is Drude's, unscreened. All electrons are taken to have one mean free path λ, which isn't calculated. Correlations that make electrons heavier are left out."], "values": {"plasma_frequency_eV": 4.65, "rms_fermi_velocity_1e5_m_per_s": 5.99, "resistivity_times_mean_free_path_1e-16_ohm_m2": 14.6, "lowest_plasma_frequency_eV": 3.74, "highest_plasma_frequency_eV": 5.05, "resistivity_times_mean_free_path_along_best_axis_1e-16_ohm_m2": 13.2, "resistivity_times_mean_free_path_along_worst_axis_1e-16_ohm_m2": 18.5}, "structure": {"cell": {"a": 4.372, "c": 7.158}, "sites": [["La", "1a", 0, 0, 0], ["Mg", "1b", 0, 0, 0.5], ["Pd", "2d", "1/3", "2/3", 0.3536], ["Ga", "2d", "1/3", "2/3", 0.7195]], "relaxed_in": "r²SCAN", "starting_structure": "a calculated one from the Alexandria database"}, "ground_state": {"method": "r²SCAN", "program": "dft", "energy_above_hull_meV_per_atom": 24, "magnetic_order": "none"}, "notes_on_the_results": {"notes": ["The plasma frequency is 5.05 eV in the ab plane and 3.74 along c, with a root mean square of 4.65. On their own k-mesh, these sums have 0.46 states per eV and atom at the Fermi level.", "The resistivity times λ is 13.2 × 10⁻¹⁶ Ω m² in the ab plane and 18.5 along c, with a harmonic mean of 14.6."]}, "run_times": {"this_property": ["r²SCAN single point with band energies, 2 runs (6 atoms, 450 k-points): 13 s (bands at 82 k-points) and 19 s (bands at 211 k-points) on 4 vCPUs (AMD EPYC).", "r²SCAN single point with band energies (6 atoms, 450 k-points, bands at 320 k-points): 9 s on 16 vCPUs (AMD EPYC).", "BoltzTraP2, band interpolation and Boltzmann transport, 2 runs (6 atoms, 5 bands): 6 s (82 irreducible k-points) and 8 s (211 irreducible k-points) on 4 vCPUs (AMD EPYC).", "Together these used 5.5 vCPU-minutes."]}}